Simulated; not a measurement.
{"formula": "Cs2CdSnO4", "space_group": "I-4", "property": "electric field gradients and quadrupole couplings", "method": {"name": "r²SCAN", "program": "dft", "known_error": "In our tests on 74 crystals, 83 quadrupole couplings of various elements lay typically 10% from the measured ones, and within 25% four times in five, though small ones can be far off."}, "notes": ["The gradients are for atoms at rest. Vzz is the tensor's principal value of largest size. A coupling is the size of eQVzz/h, for the isotope's tabulated quadrupole moment Q (Stone, IAEA, INDC(NDS)-0833, 2021). A site's number counts its element's sites in the structure's order.", "Spin–orbit coupling is left out, which can move the gradients at and beside Sn. In our tests it moved some heavy elements' by next to nothing, and Bi's in Bi₂Se₃ by over half.", "The remaining notes are on the crystal's structure and ground state.", "The gap of an oxide of Zn, Cd, In or tetravalent Sn in r²SCAN is often half the real one."], "values": {"sites": {"Cs1": {"Vzz_1e21_V_per_m2": 8.19, "asymmetry": 0.0, "isotope": "133Cs", "quadrupole_coupling_size_MHz": 0.68, "highest_NQR_line_MHz": 0.146}, "Cs2": {"Vzz_1e21_V_per_m2": 2.29, "asymmetry": 0.0, "isotope": "133Cs", "quadrupole_coupling_size_MHz": 0.19, "highest_NQR_line_MHz": 0.041}, "Cd": {"Vzz_1e21_V_per_m2": 7.53, "asymmetry": 0.0}, "Sn": {"Vzz_1e21_V_per_m2": 4.47, "asymmetry": 0.0}, "O": {"Vzz_1e21_V_per_m2": 9.22, "asymmetry": 0.25, "Vzz_axis": "towards a neighbouring Sn", "isotope": "17O", "quadrupole_coupling_size_MHz": 5.71, "highest_NQR_line_MHz": 1.69}}}, "structure": {"cell": {"a": 6.394, "c": 8.29}, "sites": [["Cs", "2a", 0, 0, 0], ["Cs", "2c", 0, 0.5, 0.25], ["Cd", "2b", 0, 0, 0.5], ["Sn", "2d", 0, 0.5, 0.75], ["O", "8g", 0.1275, 0.2726, 0.6245]], "relaxed_in": "r²SCAN", "starting_structure": "a calculated one, made by putting other elements into a structure from the Materials Project or the Crystallography Open Database and relaxing it with the learned potential PET-OMat"}, "ground_state": {"method": "r²SCAN", "program": "dft", "energy_above_hull_meV_per_atom": 49, "magnetic_order": "none"}, "notes_on_the_results": {"notes": ["By Löwdin's projections, O's p orbital along the axis of Vzz holds 1.55 electrons, and the two across it 1.77 each on average. These counts move charge from anions to cations, so they compare only between sites with like neighbours, and to about 0.03 electron. In our tests such counts followed large changes of a gradient, but not always those of about 10%."]}, "run_times": {"this_property": ["r²SCAN single point with electric field gradients (8 atoms, 6×6×6 k-mesh): 23 s on 4 vCPUs (Intel Xeon).", "r²SCAN single point (8 atoms, 6×6×6 k-mesh): 24 s on 4 vCPUs (Intel Xeon).", "Together these used 3.1 vCPU-minutes."]}}